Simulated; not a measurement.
{"formula": "Ca2CrWO6", "space_group": "P-1", "property": "refractive index and optical absorption", "method": {"name": "r²SCAN+U by independent particles, moved to HSE06's gap, without excitons, local fields, phonons or spin–orbit coupling", "program": "dft", "known_error": "We have no test on magnets, and in our tests on 54 other crystals with direct gaps over 1.2 eV, it missed the refractive index measured below the gap by 3% on average."}, "notes": ["In a magnet one shift for all transitions is crude, and those within an ion's own shell, which colour many such crystals, are missing. If p, d or f levels of W form a band edge, spin–orbit coupling mixes them, which can brighten a weak or forbidden transition, though not one that parity forbids, and can shrink the spread between polarisations.", "Spin–orbit coupling, which is left out, may change the gap and this spectrum.", "The onsets share the error of HSE06's gap. In our tests on 44 magnetic insulators of 3d metals, HSE06 missed the measured gap, mostly an edge of absorption, by 0.7 eV on average, and was usually too wide.", "Coordinates of k are in the reciprocal axes of the conventional cell.", "The remaining notes are on the crystal's structure and ground state.", "The gap in r²SCAN+U may be too narrow, but a U on Mo or W can also open a gap in a crystal that is really a metal.", "The magnetic orders were compared without spin–orbit coupling, which is strong on W, and can change which is lowest.", "r²SCAN+U can choose the wrong magnetic order, or give one to a crystal that really has none.", "With a U, an order of the d orbitals can distort a crystal far more than it really does."], "caution": "Some of these results are doubtful; see the notes after them.", "structure": {"cell": {"a": 5.404, "b": 5.457, "c": 9.398, "alpha": 73.98, "beta": 73.62, "gamma": 60.7}, "sites": [["Ca", "2i", 0.1362, 0.1078, 0.6232], ["Ca", "2i", 0.3539, 0.3874, 0.8763], ["Cr", "2i", 0.2521, 0.2478, 0.2494], ["W", "1a", 0, 0, 0], ["W", "1h", 0.5, 0.5, 0.5], ["O", "2i", 0.1083, 0.5969, 0.1005], ["O", "2i", 0.1446, 0.6537, 0.6514], ["O", "2i", 0.2238, 0.0325, 0.1242], ["O", "2i", 0.2914, 0.4652, 0.3787], ["O", "2i", 0.337, 0.8576, 0.8506], ["O", "2i", 0.4018, 0.9022, 0.3994]], "relaxed_in": "r²SCAN+U (U = 1 eV on Cr and 3 eV on W)", "starting_structure": "a calculated one from the Alexandria database"}, "values": {"refractive_index_at_long_wavelengths": 2.36, "electronic_permittivity": 5.58, "refractive_index_at_589_nm": 2.17, "refractive_index_at_589_nm_by_polarisation": {"at 43° from c": 1.91, "at 11° from a": 2.25, "at 35° from b": 2.34}, "birefringence_at_long_wavelengths": 0.085, "birefringence_at_589_nm": 0.431, "abbe_number": null, "onset_of_direct_absorption_at_1_per_μm_eV": 1.41, "onset_above_band_gap_eV": 0.7, "onset_of_direct_absorption_at_10_per_μm_eV": 1.69, "direct_absorption_at_589_nm_per_μm": 0.71, "efficiency_of_an_ideal_solar_cell_0.5_μm_thick_by_direct_absorption_percent": 10.5}, "ground_state": {"method": "r²SCAN+U", "program": "dft", "energy_above_hull_meV_per_atom": 41, "magnetic_order": "ferrimagnetic", "kind_of_order_is_decided_in_this_method": false}, "notes_on_the_results": {"notes": ["Every transition is moved down by 0.07 eV, which makes the least direct gap 0.81 eV, as in HSE06. The band gap in HSE06 is 0.72 eV, and without phonons nothing is absorbed between the two.", "The transition across r²SCAN+U's least direct gap, at the zone-boundary point k = (0, 0.5, 0.5), is forbidden or nearly so: its Kane energy 2|p|²/m is under 0.01 eV. The first transition at that point whose mean Kane energy is 1 eV or more lies 2.97 eV higher.", "Direct absorption that is under 1 per μm, but can still matter in a thick piece, begins at the least direct gap of 0.81 eV.", "Some polarisation reaches 1 per μm at 1.38 eV, and at 1.50 eV all of them do, a spread of 0.12 eV. The first polarisation lies at 23° from b and the last at 12° from c, 87° apart.", "Up to 8 eV, the mean ε₂, smoothed by 0.1 eV, has peaks of 3.0 at 1.8 eV and 6.2 at 6.0 eV.", "Light of 589 nm lies above the direct gap, so the index there is the real part of a complex one, which we haven't tested and which can change fast with the wavelength. The mean index rises by 0.5878 from 656 to 486 nm, for an Abbe number of 2.0, which doesn't count, since the crystal absorbs at or near those wavelengths.", "Sunlight (AM1.5G) offers 59.8 mA/cm² above the band gap of 0.72 eV, of which a film 500 nm thick on a mirror, with no reflection at its front, absorbs 27.2 by direct transitions. With only the radiative loss of a perfect absorber with that gap, a film's efficiency would be 10.5%.", "HSE06 can hold up moments and open a false gap in a compound of a 4d or 5d metal that is really a metal, as many ruthenates and molybdates are.", "The remaining notes are on the crystal's structure and ground state.", "The crystal's relaxation began in space group C2/m with 10 atoms in the primitive cell, and didn't keep that symmetry.", "Another structure of this formula, one from the Materials Project in space group P2_1/c, lies 16 meV per atom below the crystal.", "The lowest calculated mixture of competing phases rests on the fitted energy of W, with which that metal's compounds are usually off by 0.1 eV for each of its atoms, and seldom by over 0.3. Alloys and other metal-rich compounds of W are left out in r²SCAN+U, and one of them might lower the mixture.", "The magnetic order is undecided, since the order that was lowest in rougher runs has no final run on this structure.", "The pattern of the opposed spins is in doubt, since the order that was lowest in rougher runs seems to lack a change of structure by which the ground state gained.", "Against the structure on which the magnetic orders were first compared, the lowest one's relaxation strains the crystal by up to 1.5% and shifts atoms by up to 0.08 Å."]}, "run_times": {"this_property": ["HSE06 single point with band energies, 2 runs (20 atoms, 32 k-points, bands at 1 k-point, spin-polarised): 1.9 to 2.5 min each on 16 vCPUs (Intel Xeon).", "PBEsol+U single point, 2 runs (20 atoms, 12 k-points, spin-polarised): 11 to 18 s each on 4 vCPUs (Intel Xeon).", "PBEsol+U search for the lowest filling of the orbitals (20 atoms, 12 k-points, spin-polarised, light settings): 2.2 min on 4 vCPUs (Intel Xeon).", "r²SCAN+U single point with independent-particle optics (20 atoms, 196 k-points, 179 bands, k·p interpolation between the k-points, spin-polarised): 76 s on 16 vCPUs (AMD EPYC).", "r²SCAN+U single point with independent-particle optics (20 atoms, 196 k-points, 1 k-point for the optics, 66 empty bands, spin-polarised): 63 s on 16 vCPUs (AMD EPYC).", "Together these used 1.9 vCPU-hours."]}}